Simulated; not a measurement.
{"formula": "BaCu2ZrS4", "space_group": "I222", "property": "relaxed structure and formation energy", "method": {"name": "r²SCAN", "program": "dft", "known_error": "On compounds other than oxides and halides in our tests, it missed measured formation enthalpies by 0.06 eV per atom and volumes by 1.6% on average. Its competing phases and elements may have used one too. Put on one zero, their energies agreed within 0.13 meV per atom in nine of ten, but about one magnetic run in fifty ended in another state."}, "notes": ["A learned potential took the relaxation's first steps, and DFT finished it. No distortion of lower symmetry was looked for, except any that an order of spins or orbitals brings, so the crystal may be unstable against one.", "The hull is built from a list of measured and predicted phases of these elements, in the same method. Most of those were relaxed by a learned potential and then loosely by DFT, which in a few left the potential's cell as it was.", "In our tests the cohesive energies of 22 transition metals missed by 0.4 eV per atom on average, and a compound carries its elements' errors in proportion.", "The formation energy is relative to bcc Ba, fcc Cu, ω-Zr (lower in r²SCAN than its usual form) and orthorhombic S₈.", "Our list of phases has no other structure of this formula, so none was compared.", "r²SCAN puts Cu's and Ag's filled d levels too high, so such a compound's gap is typically 0.6 to 1.1 eV too narrow, and can close."], "structure": {"cell": {"a": 6.176, "b": 7.505, "c": 8.335}, "sites": [["Ba", "2a", 0, 0, 0], ["Cu", "4j", 0, 0.5, 0.1497], ["Zr", "2c", 0, 0, 0.5], ["S", "8k", 0.2252, 0.1794, 0.3236]], "relaxed_in": "r²SCAN", "before_relaxation": {"source": "a calculated one from the Alexandria database", "space_group": "I222", "cell": {"a": 6.174, "b": 7.594, "c": 8.404}, "sites": [["Ba", "2a", 0, 0, 0], ["Cu", "4j", 0, 0.5, 0.1504], ["Zr", "2c", 0, 0, 0.5], ["S", "8k", 0.2243, 0.1794, 0.3235]]}}, "values": {"formation_energy_eV_per_atom": -1.343, "energy_above_hull_meV_per_atom": 93, "cohesive_energy_eV_per_atom": 4.76, "band_gap_eV": 1.44, "gap_is_direct": false, "least_direct_gap_eV": 1.59, "density_g_per_cm3": 4.16, "volume_Å3_per_atom": 24.15, "magnetic_order": "none", "dimensions_of_bonding": 3, "is_polar": false, "nearest_neighbours_Å": {"Cu–S": 2.18, "Zr–S": 2.43, "Ba–S": 3.29}, "neighbours": {"Ba": "8 S (4 at 3.29 and 4 at 3.32 Å)", "Cu": "4 S (2 at 2.18 and 2 at 3.13 Å, the nearest two 168° apart), 1 Cu at 2.49 Å and 2 Zr at 3.33 Å [CuS₄, all to one side, with angles of 80, 95, 125 and 168°; 2 more S at 3.48 Å]", "Zr": "4 S at 2.43 Å and 4 Cu at 3.33 Å [ZrS₄ tetrahedron, angles 106 to 113°]", "S": "2 Cu at 2.18 and 3.13 Å, 1 Zr at 2.43 Å and 2 Ba at 3.29 and 3.32 Å"}, "shortest_distances_of_other_pairs_Å": {"Ba–Cu": 3.95}, "lowest_mixture_of_other_formulas": [{"formula": "Ba2Cu2ZrS5", "space_group": "C2/m", "share_of_atoms": 0.625, "formation_energy_eV_per_atom": -1.678, "structure_is_by_analogy": true}, {"formula": "Cu2ZrS3", "space_group": "C2/m", "share_of_atoms": 0.375, "formation_energy_eV_per_atom": -1.032, "structure_is_by_analogy": true}], "energy_above_that_mixture_meV_per_atom": 93}, "notes_on_the_results": {"notes": ["Through its 8 S, Ba shares edges with 8 Cu and 2 Zr, and corners with 8 Ba and 4 Zr. Through its 4 S, Cu shares edges with 4 Ba, and corners with 4 Cu (Cu–S–Cu 150°) and 4 Zr. Through its 4 S, Zr shares edges with 2 Ba, and corners with 4 Ba and 8 Cu.", "No moments survive from a start with parallel spins.", "The band gap is indirect, from the zone-boundary point k = (0, 0, 1) to a point near k = (0.69, 0, 0). The least direct gap lies at the zone-boundary point k = (0, 0, 1). Here k is in the reciprocal axes of the conventional cell."]}, "run_times": {"relaxation_and_ground_state": ["The learned potential PET-MAD, first guess at the structure, which DFT may not use (8 atoms): 13 s on 4 vCPUs (AMD EPYC).", "r²SCAN single point, 2 runs (8 atoms): 14 s (45 k-points, spin-polarised) and 19 s (6×6×6 k-mesh) on 4 vCPUs (AMD EPYC).", "r²SCAN relaxation (8 atoms, 45 k-points, 5 steps): 14 s on 4 vCPUs (AMD EPYC).", "r²SCAN single point with band energies, 2 runs (8 atoms, 45 k-points): 13 s (bands at 18 k-points) and 23 s (bands at 71 k-points) on 4 vCPUs (AMD EPYC).", "Together these used 6.4 vCPU-minutes."]}}